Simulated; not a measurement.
{"formula": "NbRuP", "space_group": "Pnma", "property": "dilute substitutional solute", "of": {"solute": "Si"}, "method": {"name": "r²SCAN supercell, relaxed in a fixed cell and corrected for its strain", "program": "dft", "known_error": "In pure non-magnetic metals, plain r²SCAN missed 22 measured heats of solution by 0.13 eV on average and up to 0.5, 32 changes of volume by 0.6 Å³ and up to 3.8, with transition metals' the worst, and 18 bindings with a vacancy by 0.07 eV and up to 0.2, and all three heats at saturation were 0.3 to 0.7 eV too high; no compound was checked."}, "notes": ["One atom of Si took the place of one of P or Nb or Ru in a supercell of 48 atoms that repeats every 9.6 Å, and the atoms were relaxed in the fixed cell. Each of three unlike sites was calculated."], "values": {"replaces": "P", "heat_of_solution_from_its_element_eV": -1.77, "chemical_potential_of_the_replaced_atom_for_that_heat_from_its_element_eV": -2.17, "heat_of_solution_at_saturation_eV": -0.19, "change_of_volume_Å3_per_solute_atom": 1.9}, "structure": {"cell": {"a": 6.344, "b": 3.718, "c": 7.166}, "sites": [["Nb", "4c", 0.0241, 0.25, 0.172], ["Ru", "4c", 0.1449, 0.25, 0.5625], ["P", "4c", 0.27, 0.25, 0.8758]], "relaxed_in": "r²SCAN", "starting_structure": "a calculated one from the Materials Project"}, "ground_state": {"method": "r²SCAN", "program": "dft", "energy_above_hull_meV_per_atom": 0, "magnetic_order": "none"}, "notes_on_the_results": {"notes": ["Its heat of solution on P is −1.77 eV, counted from Si (space group Fd-3m), so dissolving it gives off heat. That is for the growth of the host that favours the solute most, with a chemical potential, counted from the element at 0 K, of −2.17 eV for P, in equilibrium with solid NbRu (structure by analogy). The heat would be 1.85 eV on Nb and 1.96 eV on Ru, in the growth that favours each. So those differences needn't be site preferences. The Si prefers the site of P to that of Ru by 3.99 eV where the host is grown poorest in P, the site of P to that of Nb by 2.45 eV where it is poorest in Nb, and the site of P to that of Ru by 3.16 eV where it is poorest in Ru. At saturation the heat on P is −0.19 eV, with chemical potentials, counted from the elements at 0 K, of −0.75 eV for Si and −1.34 eV for P, in equilibrium with solid NbRuSi (structure by analogy). That heat depends on how stable solid NbRuSi really is, for which only a predicted structure was used. With little or no cost even then, it may dissolve far beyond the dilute limit, or form a compound that isn't listed.", "With the Si on P, relaxing moves the nearest atoms: 4 Ru by 0.04 Å outwards; 5 Nb by under 0.01 Å on average. The Si stays on the site, and as nearest neighbours has 4 Ru at 2.39 to 2.43 Å and 5 Nb at 2.66 to 2.70 Å. By the cell's stress and the host's bulk modulus, each atom of Si would swell the crystal by 1.9 Å³, or 13% of a mean atom's volume. This state has no moments, and no run started with one on the solute.", "On Nb the Si would change the volume by +2.3 Å³, ends 0.56 Å off the site, and has 1 P at 2.33 Å and 3 Ru at 2.51 Å. On Ru it would change the volume by +0.4 Å³, and has 4 P at 2.48 to 2.56 Å, 2 Ru at 2.60 Å and 6 Nb at 2.74 to 2.88 Å.", "No site between the atoms was calculated. Each cell was relaxed again after the Si had been pushed 0.3 Å off its place, so that no symmetry could hold it. That gained no more than 0.02 eV. A lower form may still have been missed. Zero-point motion and the entropy of vibrations are left out."]}, "run_times": {"this_property": ["Choice of a supercell: 2 s on 16 vCPUs (AMD EPYC).", "r²SCAN single point, 9 runs: from 11 s (12 atoms, 864 k-points) to 1.8 min (48 atoms, 6×6×6 k-mesh) on 16 vCPUs (AMD EPYC), summing to 7.7 min.", "r²SCAN relaxation in a fixed cell, 9 runs (48 atoms, 3×3×3 k-mesh): from 22 s (4 steps) to 54 s (9 steps) on 16 vCPUs (AMD EPYC), summing to 5.8 min.", "Together these used 3.6 vCPU-hours.", "Its runs, timed or not, include those on the perfect crystal, but not any shared ones behind its elements' energies and its competing phases."]}}